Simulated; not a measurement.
{"formula": "Hf6WBi2", "space_group": "P-62m", "property": "Bader charges", "method": {"name": "r²SCAN, with Bader's analysis of the density", "program": "our DFT code", "known_error": "In our tests on over 100 crystals, our DFT code's and VASP's mean charges of an element differed by 0.01 e in the median, and by about 0.3 e at most, in perchlorates, where our DFT code's match a calculation with all the electrons."}, "notes": ["A Bader charge is not an oxidation state: in a salt it's usually smaller, and in an alloy it also counts how the atoms share the space.", "Our own script averages the atoms' charges, and gives any maximum of the density on a bond between two like atoms of a non-metal or metalloid to those atoms.", "Electrons between the atoms, as in an electride, count as an atom's unless the density has a maximum there.", "The values leave out spin–orbit coupling."], "values": {"mean_charges_e": {"Hf": 0.96, "W": -2.48, "Bi": -1.64}, "mean_basin_volumes_Å3": {"Hf": 18.3, "W": 27.9, "Bi": 31.9}}, "structure": {"cell": {"a": 7.923, "c": 3.703}, "sites": [["Hf", "3f", 0.3804, 0, 0], ["Hf", "3g", 0.7517, 0, 0.5], ["W", "1a", 0, 0, 0], ["Bi", "2d", "1/3", "2/3", 0.5]], "relaxed_in": "r²SCAN", "starting_structure": "a calculated one from the Open Quantum Materials Database"}, "ground_state": {"method": "r²SCAN", "program": "our DFT code", "energy_above_hull_meV_per_atom": 64, "magnetic_order": "none"}, "run_times": {"this_property": ["Our DFT code, r²SCAN single point with Bader charges (9 atoms, 637 k-points): 2.3 min on 4 vCPUs (Intel Xeon)."]}}